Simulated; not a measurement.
{"formula": "Ta", "space_group": "Im-3m", "property": "relaxed structure and ground state", "method": {"name": "LAK", "program": "VASP 6.6.1", "in_general": "The crystal is relaxed with density functional theory in VASP, a plane-wave PAW code, using LAK, a meta-GGA functional, with spin. DFT starts from a learned potential's guess (PET-MAD or PET-OMat) where that lies near the starting structure, and from the starting structure too where the guess goes far. A few collinear magnetic orders are tried wherever a moment survives, and the relaxation keeps the starting symmetry unless such an order lowers it. All this is at 0 K, for perfectly ordered crystals, without zero-point energy, spin–orbit coupling, a Hubbard U or long-range dispersion forces. VASP gives the energies, forces and stresses, and our own optimiser moves the atoms and the cell, with the stress corrected for the finite cutoff."}, "values": {"volume_Å3_per_atom": 18.9, "density_g_per_cm3": 15.9, "formation_energy_eV_per_atom": 0.0, "band_gap_eV": 0.0, "magnetic_order": "none"}, "structure": {"cell": {"a": 3.356}, "sites": [["Ta", "2a", 0, 0, 0]], "relaxed_in": "LAK", "starting_structure": "a measured one from the Crystallography Open Database", "before_relaxation": {"space_group": "Im-3m", "cell": {"a": 3.303}, "sites": [["Ta", "2a", 0, 0, 0]]}}, "measured": ["Measured at an unlisted temperature: a = 3.303 Å (Mueller, Scripta Metallurgica, 1977; COD 1541266). The relaxed volume is 4.9% larger."], "notes_on_the_results": {"notes": ["Relaxed Ta: space group Im-3m, 1 atom in the primitive cell, 18.90 Å³ per atom, 15.90 g/cm³", "Neighbours: Ta has 14 Ta (8 at 2.91 and 6 at 3.36 Å).", "Formation energy: 0.000 eV per atom, from bcc Ta (space group Im-3m).", "Magnetism: no moments. No lower state came from starting with parallel or opposed spins.", "Band gap (LAK): none, so it is a metal. The density of states at the Fermi level, averaged over about 0.1 eV, is 1.22 per eV per atom."]}, "run_times": {"this_calculation": ["VASP, LAK single point, 6 runs (light settings): from 19 s (1 atom, 13×13×13 k-mesh) to 95 s (2 atoms, 1,024 k-points, spin-polarised) on 4 vCPUs (Intel Xeon), summing to 3.9 min.", "The learned potential PET-OMat, finite-difference Hessian to precondition DFT's relaxation, 2 runs (1 atom): 9 to 12 s each on 4 vCPUs (AMD EPYC).", "VASP, LAK relaxation, 2 runs (1 atom, 3 steps): 60 s (14×14×14 k-mesh) and 65 s (18×18×18 k-mesh) on 4 vCPUs (Intel Xeon).", "VASP, LAK single point with band energies (1 atom, 14×14×14 k-mesh, bands at 198 k-points): 34 s on 4 vCPUs (Intel Xeon).", "Together these used 28 vCPU-minutes."]}}